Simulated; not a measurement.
{"formula": "CoAl2O4", "space_group": "P3m1", "property": "relaxed structure and formation energy", "method": {"name": "r²SCAN+U (U = 2.3 eV on Co)", "program": "dft", "known_error": "On oxides and halides with a U in our tests, it missed measured formation enthalpies by 0.03 eV per atom and volumes by 1% on average. Its competing phases and elements may have used any of our builds. Put on one zero, their energies agreed within 0.13 meV per atom in nine of ten, but about one magnetic run in fifty ended in another state."}, "notes": ["A learned potential took the relaxation's first steps, and DFT finished it. No distortion of lower symmetry was looked for, except any that an order of spins or orbitals brings, so the crystal may be unstable against one.", "The hull is built from a list of measured and predicted phases of these elements, in the same method. Most of those were relaxed by a learned potential and then loosely by DFT, which in a few left the potential's cell as it was.", "The energies of the metals with a U, and of O₂, F₂ and Cl₂, each have a shift that is fitted to measured formation enthalpies.", "A label such as Co1 counts that element's sites, in the structure's order.", "The formation energy is relative to Co's fitted energy, fcc Al and O₂'s fitted energy.", "The relaxed crystal is itself among the listed phases, one from the Materials Project.", "In our tests on oxides, the gap in r²SCAN with a U missed measured ones by 0.5 eV on average, and was about as often too wide as too narrow.", "r²SCAN+U can choose the wrong magnetic order, or give one to a crystal that really has none."], "caution": "Some of these results are doubtful; see the notes after them.", "structure": {"cell": {"a": 5.727, "c": 14.065}, "sites": [["Co", "1a", 0, 0, 0], ["Co", "1a", 0, 0, 0.2493], ["Co", "1a", 0, 0, 0.6234], ["Co", "1b", "1/3", "2/3", 0.3374], ["Co", "1b", "1/3", "2/3", 0.5817], ["Co", "1c", "2/3", "1/3", 0.9187], ["Al", "1b", "1/3", "2/3", 0.961], ["Al", "1c", "2/3", "1/3", 0.2927], ["Al", "1c", "2/3", "1/3", 0.6701], ["Al", "3d", 0.1684, 0.8316, 0.7937], ["Al", "3d", 0.5001, 0.4999, 0.1268], ["Al", "3d", 0.8353, 0.1647, 0.4577], ["O", "1a", 0, 0, 0.387], ["O", "1a", 0, 0, 0.8575], ["O", "1b", "1/3", "2/3", 0.1958], ["O", "1b", "1/3", "2/3", 0.7239], ["O", "1c", "2/3", "1/3", 0.0575], ["O", "1c", "2/3", "1/3", 0.5406], ["O", "3d", 0.154, 0.846, 0.5283], ["O", "3d", 0.1857, 0.8143, 0.0481], ["O", "3d", 0.4795, 0.5205, 0.8731], ["O", "3d", 0.522, 0.478, 0.381], ["O", "3d", 0.8135, 0.1865, 0.2042], ["O", "3d", 0.8352, 0.1648, 0.7192]], "relaxed_in": "r²SCAN+U (U = 2.3 eV on Co)", "before_relaxation": {"source": "a calculated one from the Materials Project", "space_group": "P3m1", "cell": {"a": 5.784, "c": 14.197}, "sites": [["Co", "1a", 0, 0, 0], ["Co", "1a", 0, 0, 0.2502], ["Co", "1a", 0, 0, 0.6241], ["Co", "1b", "1/3", "2/3", 0.3377], ["Co", "1b", "1/3", "2/3", 0.5818], ["Co", "1c", "2/3", "1/3", 0.9185], ["Al", "1b", "1/3", "2/3", 0.9609], ["Al", "1c", "2/3", "1/3", 0.2933], ["Al", "1c", "2/3", "1/3", 0.6705], ["Al", "3d", 0.1695, 0.8305, 0.7937], ["Al", "3d", 0.5008, 0.4992, 0.127], ["Al", "3d", 0.8356, 0.1644, 0.4584], ["O", "1a", 0, 0, 0.3879], ["O", "1a", 0, 0, 0.8571], ["O", "1b", "1/3", "2/3", 0.1962], ["O", "1b", "1/3", "2/3", 0.7234], ["O", "1c", "2/3", "1/3", 0.0574], ["O", "1c", "2/3", "1/3", 0.5412], ["O", "3d", 0.1539, 0.8461, 0.5293], ["O", "3d", 0.1862, 0.8138, 0.048], ["O", "3d", 0.4807, 0.5193, 0.8729], ["O", "3d", 0.5221, 0.4779, 0.3819], ["O", "3d", 0.8144, 0.1856, 0.2047], ["O", "3d", 0.8362, 0.1638, 0.7188]]}}, "values": {"formation_energy_eV_per_atom": -2.819, "energy_above_hull_meV_per_atom": 14, "band_gap_eV": 3.21, "gap_is_direct": false, "least_direct_gap_eV": 3.28, "density_g_per_cm3": 4.41, "volume_Å3_per_atom": 9.51, "magnetic_order": "ferrimagnetic", "kind_of_order_is_decided_in_this_method": true, "net_moment_μB_per_formula_unit": 0.0, "dimensions_of_bonding": 3, "is_polar": true, "nearest_neighbours_Å": {"Al–O": 1.81, "Co–O": 1.93}, "neighbours": {"Co1, Co2, Co4 and Co6": "4 O at 1.94 to 2.00 Å [CoO₄ tetrahedron]", "Co3": "6 O (3 at 2.03 and 3 at 2.12 Å) [CoO₆ octahedron, angles 81 to 97°]", "Co5": "4 O (3 at 1.93 and 1 at 2.00 Å) [CoO₄ tetrahedron, angles 106 to 113°]", "Al1, Al2, Al4, Al5 and Al6": "6 O at 1.87 to 2.04 Å [AlO₆ octahedron, angles 82 to 98°]", "Al3": "4 O (3 at 1.81 and 1 at 1.82 Å) [AlO₄ tetrahedron, angles 106 to 112°]", "O1, O2, O3, O4, O5, O8, O9, O10, O11 and O12": "3 Al at 1.81 to 1.96 Å and 1 Co at 1.94 to 2.12 Å", "O6": "4 Al (1 at 1.82 and 3 at 2.04 Å)", "O7": "2 Al at 1.87 Å and 2 Co at 1.93 and 2.03 Å"}, "shortest_distances_of_other_pairs_Å": {"Al–Al": 2.83, "Co–Al": 2.85, "Co–Co": 3.36}, "lowest_mixture_of_other_formulas": [{"formula": "Al2O3", "space_group": "R-3c", "share_of_atoms": 0.714, "formation_energy_eV_per_atom": -3.397, "structure_is_from": "the Materials Project"}, {"formula": "CoO", "space_group": "P6_3mc", "share_of_atoms": 0.286, "formation_energy_eV_per_atom": -1.233, "structure_is_from": "the Materials Project"}], "energy_above_that_mixture_meV_per_atom": -41}, "measured": ["Measured on Al2CoO4 (Fd-3m): band gap 3.9 eV (powder, nanostructure, diffuse reflectance).", "Measured on CoAl2O4 (spinel, Fd-3m): density 4.5 g/cm³ (X-ray density).", "Measured on CoAl2O4 (cubic, Fd-3m): density 4.37 g/cm³.", "Measured on CoAl2O4 (Fd-3m): formation enthalpy -1948.9 kJ/mol (298 K).", "Measured on CoAl2O4 (cubic, Fd-3m): formation enthalpy -1946.8 kJ/mol (298 K)."], "notes_on_the_results": {"notes": ["Through their 4 O, Co1, Co2, Co4 and Co6 each share corners with 12 Al. Through its 6 O, Co3 shares edges with 6 Al, and corners with 3 Co (Co–O–Co 116°) and 3 Al. Through its 4 O, Co5 shares corners with 3 Co (Co–O–Co 116°) and 9 Al. Through its 4 to 6 O, each Al shares edges with 0 to 1 Co and 0 to 6 Al, and corners with 3 to 6 Co and 0 to 9 Al (Al–O–Al 125 to 126°).", "The crystal lies 14 meV per atom above another structure of this formula, one from the Materials Project in space group Fd-3m. That structure has a formation energy of −2.834 eV per atom and 9.5 Å³ per atom, and is listed with 14 atoms in its primitive cell. On its own mesh of k-points, that structure's gap is 4.1 eV in r²SCAN+U (a full calculation may find another magnetic order, and a gap that differs by about 1 eV). The Materials Project or the COD lists a sample in that space group.", "The CoO in the mixture lies 4 meV per atom below its usual form, which is in space group Fm-3m (COD 1533087).", "Occupations of the d shells' natural orbitals, out of 1 for each spin, with U = 2.3 eV on Co: Co1, majority 1.00 × 2, 0.99 × 3 and minority 1.00 × 2, 0.10 × 2, 0.08; Co2, majority 1.00 × 2, 0.99 × 3 and minority 1.00 × 2, 0.10, 0.09 × 2; Co3, majority 1.00 × 3, 0.99 × 2 and minority 0.99 × 2, 0.14, 0.13, 0.03; Co4, majority 1.00 × 2, 0.99 × 3 and minority 1.00 × 2, 0.09 × 3. Other sites are left out.", "The electrons with a U may settle in several states, and this is the lowest that a search found in this cell. The orbitals with a U have less symmetry than the starting structure, and the atoms were free to follow.", "The band gap runs from the top of the valence bands at M in the spin of the negative moments to the bottom of the conduction bands at Γ in the other. The least direct gap within one spin lies at L."]}, "run_times": {"relaxation_and_ground_state": ["The learned potential PET-OMat, first guess at the structure, which DFT may not use (42 atoms): 13 s on 4 vCPUs (AMD EPYC).", "r²SCAN+U single point (42 atoms, 36 k-points, spin-polarised): 43 s on 16 vCPUs (AMD EPYC).", "r²SCAN+U search for the lowest filling of the orbitals, 2 runs (42 atoms, 9 k-points, spin-polarised, light settings): 44 s to 12 min each on 4 vCPUs (AMD EPYC).", "r²SCAN+U single point, 55 runs (spin-polarised): from 11 s (42 atoms, 24 k-points, light settings) to 68 s (84 atoms, 18 k-points, light settings) on 16 vCPUs, summing to 21 min.", "r²SCAN+U single point (42 atoms, 24 k-points, light settings): 26 s on 4 vCPUs (AMD EPYC).", "r²SCAN+U relaxation, 6 runs (spin-polarised): from 32 s (42 atoms, 24 k-points, 3 steps) to 2.2 min (84 atoms, 60 k-points, 5 steps) on 16 vCPUs (AMD EPYC), summing to 7.4 min.", "r²SCAN+U single point with band energies, 2 runs (42 atoms, 120 k-points, spin-polarised): 79 s (bands at 45 k-points) and 93 s (bands at 49 k-points) on 16 vCPUs (AMD EPYC).", "Together these used 9.5 vCPU-hours."]}}